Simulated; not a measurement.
{"formula": "AgCuCrF6", "space_group": "C2/c", "property": "relaxed structure and formation energy", "method": {"name": "r²SCAN+U (U = 1 eV on Cr)", "program": "dft", "known_error": "On oxides and halides with a U in our tests, it missed measured formation enthalpies by 0.03 eV per atom and volumes by 1% on average. Its competing phases and elements may have used any of our builds. Put on one zero, their energies agreed within 0.13 meV per atom in nine of ten, but about one magnetic run in fifty ended in another state."}, "notes": ["A learned potential took the relaxation's first steps, and DFT finished it. No distortion of lower symmetry was looked for, except any that an order of spins or orbitals brings, so the crystal may be unstable against one.", "The hull is built from a list of measured and predicted phases of these elements, in the same method. Most of those were relaxed by a learned potential and then loosely by DFT, which in a few left the potential's cell as it was.", "The energies of the metals with a U, and of O₂, F₂ and Cl₂, each have a shift that is fitted to measured formation enthalpies.", "In our tests on fluorides of Cr and Co, the method favoured the metal's higher valence by about 0.2 eV per metal atom, which bears on the energy above the hull.", "A label such as F1 counts that element's sites, in the structure's order.", "The formation energy is relative to fcc Ag, fcc Cu, Cr's fitted energy and F₂'s fitted energy.", "Our list of phases has no other structure of this formula, so none was compared.", "Its gap is called direct or indirect in the zone of the magnetic cell, which is twice as large as the crystal's primitive cell and folds its bands.", "r²SCAN+U can choose the wrong magnetic order, or give one to a crystal that really has none."], "caution": "Some of these results are doubtful; see the notes after them.", "values": {"formation_energy_eV_per_atom": -2.211, "energy_above_hull_meV_per_atom": 34, "band_gap_eV": 0.86, "gap_is_direct": false, "least_direct_gap_eV": 0.9, "density_g_per_cm3": 4.56, "volume_Å3_per_atom": 13.66, "magnetic_order": "antiferromagnetic", "kind_of_order_is_decided_in_this_method": true, "net_moment_μB_per_formula_unit": 0.0, "dimensions_of_bonding": 3, "is_polar": false, "nearest_neighbours_Å": {"Cr–F": 1.88, "Cu–F": 1.94, "Ag–F": 2.35}, "neighbours": {"Ag": "6 F (2 at 2.35, 2 at 2.48 and 2 at 2.51 Å) [AgF₆ octahedron, angles 84 to 96°]", "Cu": "6 F (4 at 1.94 and 2 at 2.25 Å) [CuF₆ octahedron, uneven bonds, angles 75 to 99°]", "Cr": "6 F (2 at 1.88, 2 at 1.93 and 2 at 1.95 Å) [CrF₆ octahedron, angles 80 to 95°]", "F1": "1 Cu at 1.94 Å, 1 Cr at 1.95 Å (Cu–F–Cr 100°) and 1 Ag at 2.48 Å", "F2": "1 Cr at 1.88 Å, 1 Cu at 2.25 Å and 1 Ag at 2.35 Å", "F3": "1 Cr at 1.93 Å, 1 Cu at 1.94 Å (Cr–F–Cu 105°) and 1 Ag at 2.51 Å"}, "shortest_distances_of_other_pairs_Å": {"Cu–Cr": 2.97, "Ag–Cu": 3.89, "Ag–Cr": 3.91}, "lowest_mixture_of_other_formulas": [{"formula": "Ag2CrF5", "space_group": "C2/c", "share_of_atoms": 0.444, "formation_energy_eV_per_atom": -2.145, "structure_is_from": "Alexandria"}, {"formula": "CuF2", "space_group": "P2_1/c", "share_of_atoms": 0.333, "formation_energy_eV_per_atom": -1.847, "structure_is_from": "the Materials Project"}, {"formula": "CrF3", "space_group": "R-3c", "share_of_atoms": 0.222, "formation_energy_eV_per_atom": -3.044, "structure_is_from": "the Materials Project"}], "energy_above_that_mixture_meV_per_atom": 34}, "structure": {"cell": {"a": 5.418, "b": 8.833, "c": 10.276, "beta": 91.46}, "sites": [["Ag", "4a", 0, 0, 0], ["Cu", "4e", 0, 0.3308, 0.25], ["Cr", "4e", 0, 0.6667, 0.25], ["F", "8f", 0.1281, 0.4981, 0.3534], ["F", "8f", 0.1485, 0.1889, 0.8613], ["F", "8f", 0.1936, 0.1778, 0.342]], "relaxed_in": "r²SCAN+U (U = 1 eV on Cr)", "before_relaxation": {"source": "a calculated one from the Alexandria database", "space_group": "P-31c", "cell": {"a": 5.355, "c": 10.213}, "sites": [["Ag", "2b", 0, 0, 0], ["Cu", "2c", "1/3", "2/3", 0.25], ["Cr", "2d", "2/3", "1/3", 0.25], ["F", "12i", 0.0163, 0.3724, 0.6453]]}}, "notes_on_the_results": {"notes": ["The crystal's relaxation began in space group P-31c with 18 atoms in the primitive cell, and didn't keep that symmetry.", "Through its 6 F, Ag shares corners with 6 Cu and 6 Cr. Through its 6 F, Cu shares edges with 3 Cr, and corners with 6 Ag. Through its 6 F, Cr shares edges with 3 Cu, and corners with 6 Ag.", "Occupations of the d shells' natural orbitals, out of 1 for each spin, with U = 1 eV on Cr: Cr, majority 0.97 × 3, 0.25, 0.24 and minority 0.20, 0.19, 0.09 × 2, 0.08.", "The crystal has moments on Cu, which has no U, and in our tests on such compounds the gap in r²SCAN+U was typically a third of HSE06's."]}, "run_times": {"relaxation_and_ground_state": ["The learned potential PET-OMat, first guess at the structure, which DFT may not use (18 atoms): 13 s on 4 vCPUs (AMD EPYC).", "r²SCAN+U single point, 4 runs (18 atoms): from 13 s to 18 s (both of those: 48 k-points, spin-polarised) on 4 vCPUs (AMD EPYC), summing to 61 s.", "r²SCAN+U single point, 24 runs (spin-polarised): from 10 s (18 atoms, 150 k-points, light settings) to 72 s (36 atoms, 96 k-points) on 16 vCPUs (AMD EPYC), summing to 15 min.", "r²SCAN+U search for the lowest filling of the orbitals (18 atoms, 12 k-points, spin-polarised, light settings): 56 s on 4 vCPUs (AMD EPYC).", "r²SCAN+U relaxation, 5 runs (spin-polarised): from 31 s (18 atoms, 196 k-points, 6 steps) to 1.9 min (36 atoms, 96 k-points, 5 steps) on 16 vCPUs (AMD EPYC), summing to 6.2 min.", "r²SCAN+U single point, 4 runs (spin-polarised, light settings): from 39 s to 48 s (both of those: 18 atoms, 150 k-points) on 16 vCPUs (AMD EPYC), summing to 2.8 min.", "r²SCAN+U single point with band energies, 2 runs (36 atoms, 96 k-points, spin-polarised): 62 s (bands at 20 k-points) and 2.0 min (bands at 111 k-points) on 16 vCPUs (AMD EPYC).", "Together these used 7.3 vCPU-hours."]}}